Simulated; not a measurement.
{"formula": "Co3ZnIn2", "space_group": "P4/mmm", "property": "magnetic ordering temperature, exchange couplings and magnons", "method": {"name": "r²SCAN linear response, with a classical Monte Carlo", "program": "The DFT code and UppASD 6.0.2"}, "notes": ["The spins are turned slightly, with all the electrons free to relax, and the energy is mapped on E = −Σ J e·e over pairs of unit vectors, so a positive J favours parallel spins.", "The model leaves out anisotropy, which can hold a collinear order against a small gain.", "The Curie–Weiss temperature is much rougher than an ordering temperature, and can have the wrong sign where couplings compete.", "A coupling's neighbours are the number of such pairs that an atom of its first site has, on average.", "An element's sites are numbered as they come in the structure.", "The remaining notes are on the crystal's structure and ground state.", "r²SCAN puts the magnetic metals Cr, Fe and Co too low in energy beside many of their compounds, so one that has been made can seem unstable, most of all where that element is among its competing phases.", "r²SCAN can give a metal moments that are too large, or that the real one lacks, and can choose the wrong order."], "caution": "Some of these results are doubtful; see the notes after them.", "values": {"neel_temperature_K": null, "mean_field_temperature_K": null, "curie_weiss_temperature_K": -985, "model_keeps_the_order": false, "magnon_bandwidth_meV": null, "mean_spins_with_what_they_induce_μB": {"Co1": 0.94, "Co2": 1.37}, "chief_couplings": [{"pair": "Co2–Co2", "distance_Å": 2.67, "neighbours": 1, "spins": "opposed", "J_meV": -95.3}, {"pair": "Co2–Co2", "distance_Å": 3.09, "neighbours": 2, "spins": "opposed", "J_meV": -43.7}, {"pair": "Co2–Co2", "distance_Å": 3.09, "neighbours": 2, "spins": "parallel", "J_meV": 7.9}, {"pair": "Co2–Co2", "distance_Å": 4.08, "neighbours": 2, "spins": "parallel", "J_meV": -11.5}, {"pair": "Co2–Co2", "distance_Å": 4.08, "neighbours": 2, "spins": "opposed", "J_meV": -1.3}, {"pair": "Co1–Co1", "distance_Å": 3.09, "neighbours": 2, "spins": "parallel", "J_meV": -18.9}, {"pair": "Co1–Co1", "distance_Å": 3.09, "neighbours": 2, "spins": "opposed", "J_meV": -9.6}, {"pair": "Co1–Co1", "distance_Å": 4.37, "neighbours": 4, "spins": "opposed", "J_meV": -13.6}, {"pair": "Co1–Co2", "distance_Å": 3.15, "neighbours": 2, "spins": "opposed", "J_meV": -9.4}, {"pair": "Co1–Co2", "distance_Å": 4.41, "neighbours": 4, "spins": "opposed", "J_meV": -11.1}, {"pair": "Co1–Co2", "distance_Å": 4.41, "neighbours": 4, "spins": "parallel", "J_meV": -6.6}]}, "structure": {"cell": {"a": 3.087, "c": 8.976}, "sites": [["Co", "1a", 0, 0, 0], ["Co", "2g", 0, 0, 0.3512], ["Zn", "1d", 0.5, 0.5, 0.5], ["In", "2h", 0.5, 0.5, 0.1753]], "relaxed_in": "r²SCAN", "starting_structure": "a guess, made by putting other elements into a known structure and scaling its cell"}, "ground_state": {"method": "r²SCAN", "program": "dft", "energy_above_hull_meV_per_atom": 190, "magnetic_order": "antiferromagnetic"}, "notes_on_the_results": {"notes": ["With all its spins parallel, the crystal lies 21 meV per spin above this order in r²SCAN, which is far less than in the model. So its spins don't follow the model, and none of these values can be relied on.", "In this calculation it is a metal.", "All of one atom's couplings add up to: Co1 +59.2, Co2 +218 meV. In such a sum each counts as positive where it favours this order. The model fades them out between 12 and 24 Å, and each sum is of the faded ones, though the chief couplings are given whole. Pairs that the crystal's symmetry relates have different couplings in this order, which no Heisenberg model on a rigid lattice would give. One cause may be that the order strains the cell, so that the pairs' lengths differ from those listed by up to 0.06 Å. The couplings are therefore averaged, and then add up to: Co1 +54.3, Co2 +121 meV. In the model, parallel spins lie 176 meV per spin above this order, with the structure held.", "Cooled in UppASD, the model ends in a spiral or canted state, 8.6 meV per spin below this order. That gain is 14.8% of the cooled state's energy. In that state the Co1–Co2 pairs at 4.41 Å that are parallel in this order have a mean cosine of −1.00, and the Co1–Co2 pairs at 4.41 Å that are opposed in this order have a mean cosine of +0.50. That is for the averaged couplings. With those that were calculated, a small turn lowers this order's energy markedly, so a canted state or another order may lie lower.", "In a classical Monte Carlo (UppASD) the cooled state orders at 169 K, against 492 K in mean field. Since that state isn't the collinear order that was calculated, neither of its temperatures is given as a value. Couplings from small turns may not hold so far from the calculated order, so they suggest only that turning some spins would lower it. Pairs with the small moments of Co1 carry 43% of the couplings. Such moments change their size as they turn, which the model leaves out, so the temperatures are rough.", "The response is on a k-mesh of 512 points, with a smearing of 0.1 eV.", "A metal's distant couplings converge slowly. In our test on 142 metals of up to 16 atoms, by the force theorem, a k-mesh 1.5 times as fine, with the couplings faded out by 36 Å, changed the mean-field temperature by a median 1%. It changed those stiffnesses and magnon speeds that we would give as values by a median 3%, and one in ten by over 14%, and it reversed the order's stability against small turns in 9 of the metals.", "The remaining notes are on the crystal's structure and ground state.", "In its magnetic order, a distortion strains the crystal by up to 1.9%, which is averaged out in the structure that is given."]}, "run_times": {"this_property": ["r²SCAN single point (12 atoms, 96 k-points, spin-polarised, light settings): 11 s on 4 vCPUs (AMD EPYC).", "r²SCAN single point with exchange couplings (12 atoms, 512 k-points, spin-polarised): 5.3 min on 16 vCPUs (Intel Xeon).", "UppASD, classical Heisenberg Monte Carlo temperature scan with the model's ground state (6 spins and 6,094 couplings per cell, supercells of some thousands of spins): 11 min on 4 vCPUs (AMD EPYC).", "Together these used 2.1 vCPU-hours."]}}